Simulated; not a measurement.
{"formula": "LuVO4", "space_group": "I4_1/amd", "property": "the band gap in the modified Becke–Johnson potential, a semilocal stand-in for a hybrid", "method": {"name": "the mBJ potential, starting from the crystal as relaxed in r²SCAN", "program": "VASP 6.6.1", "run_in": "mBJ", "in_general": "Tran and Blaha's potential (2009) is made for gaps. It is self-consistent on the ground state's structure and magnetic order, without spin–orbit coupling. In our tests against measured gaps, it erred by 0.2 eV without bias for 29 common s–p semiconductors, where r²SCAN was 0.55 too low. mBJ averaged 0.7 too low for wide-gap insulators, 0.4 for empty d shells and 1.3 for copper(I). Open d shells can be far off. VASP gives the potential and its levels, and our own scripts find the band edges.", "caveats": ["The authors of mBJ fitted its two parameters to the measured band gaps of 23 solids, and this crystal may have been among them."]}, "values": {"band_gap_in_mBJ_in_eV": 3.8, "excess_of_the_least_direct_gap_over_the_band_gap_in_mBJ_in_eV": 0}, "structure": {"origin_choice": 2, "cell": {"a": 7.016, "c": 6.215}, "sites": [["Lu", "4a", 0, 0.75, 0.125], ["V", "4b", 0, 0.25, 0.375], ["O", "16h", 0, 0.0631, 0.1996]], "relaxed_in": "r²SCAN", "starting_structure": "a measured one from the Crystallography Open Database"}, "notes_on_the_results": {"notes": ["Band gap in mBJ, by VASP, on the structure that r²SCAN gave: 3.80 eV, direct, at Γ.", "The potential's strength c, which follows from the cell's mean of |∇ρ|/ρ, is 1.44. Becke and Johnson's own potential has c = 1.", "Band gap in r²SCAN itself, by our DFT code in the ground state: 3.32 eV, direct, at Γ."]}, "run_times": {"this_calculation": ["VASP, mBJ ground state and band-edge search (12 atoms, 4×4×4 k-mesh): 3.7 min on 16 vCPUs (AMD EPYC)."]}}